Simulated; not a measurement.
{"formula": "TmAgSe2", "space_group": "P2_12_12_1", "property": "band gap", "method": {"name": "HSE06, without phonons or spin–orbit coupling", "program": "our DFT code", "known_error": "In our tests on 80 compounds of Cu or Ag, HSE06 missed the measured gap by 0.35 eV on average, and was usually too narrow."}, "notes": ["Real 4f levels can lie within the gap, and absorb light below it.", "The remaining notes are on the crystal's structure and ground state.", "Tm is calculated as trivalent, with its 4f electrons held in the core, so their moment and levels are left out. Its PAW file is pslibrary's, regenerated with an added f projector that was set by agreement with VASP.", "Tm's empty 4f level may really lie below the conduction band, and narrow the gap."], "values": {"band_gap_eV": 2.05, "gap_type": "direct", "valence_top_at": "Γ", "conduction_bottom_at": "Γ", "least_direct_gap_eV": 2.05}, "structure": {"cell": {"a": 4.169, "b": 6.803, "c": 13.614}, "sites": [["Ag", "4a", 0.0122, 0.208, 0.3761], ["Tm", "4a", 0.2275, 0.7098, 0.3715], ["Se", "4a", 0.2271, 0.585, 0.7258], ["Se", "4a", 0.2324, 0.9846, 0.5276]], "relaxed_in": "r²SCAN", "starting_structure": "a calculated one from the Materials Project"}, "ground_state": {"method": "r²SCAN", "program": "our DFT code", "energy_above_hull_meV_per_atom": 5, "band_gap_eV": 1.61, "magnetic_order_without_4f_moments": "none"}, "notes_on_the_results": {"notes": ["The remaining notes are on the crystal's structure and ground state.", "The crystal lies 5 meV per atom above another structure of this formula, one built by analogy with a form of TmAgTe₂, in space group P-42_1m."]}, "run_times": {"this_property": ["Our DFT code, HSE06 single point with band energies (16 atoms, 24 k-points, bands at 5 k-points): 5.4 min on 16 vCPUs (AMD EPYC)."]}}